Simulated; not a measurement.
{"formula": "BaGa2O3S", "space_group": "Imm2", "property": "surface energy and band edges", "of": {"face": "(1 1 0)", "terminations": ["half a plane of S, with GaO at 0.55 Å beneath it as cut", "half a plane of S, with O at 0.68 Å beneath it as cut"]}, "method": {"name": "r²SCAN on a slab", "program": "dft"}, "notes": ["The cut leaves half of one plane on each side, and a face that ends in a whole plane can have very different values.", "The cut breaks 8.2 Ba–O (2.77 to 3.05 Å), 4.1 Ba–S (3.25 to 3.28 Å), 2.7 Ga–O (1.84 Å) and 2.7 Ga–S (2.27 Å) bonds per nm², for the two new faces together.", "The slab's two sides differ, so its energy and stress are their means, and any pair of numbers is in the order of the terminations.", "The slab is bare and stoichiometric. A learned potential (PET-OMat) chose its cut.", "The remaining notes are on the crystal's structure and ground state.", "The gap in r²SCAN is typically 20 to 30% too narrow, by our tests."], "caution": "Some of these results are doubtful; see the notes after them.", "structure": {"cell": {"a": 8.957, "b": 9.911, "c": 5.509}, "sites": [["Ba", "2a", 0, 0, 0], ["Ba", "2b", 0, 0.5, 0.3278], ["Ga", "8e", 0.1951, 0.1879, 0.4879], ["O", "4d", 0, 0.2017, 0.3883], ["O", "8e", 0.2176, 0.1717, 0.8188], ["S", "4c", 0.304, 0, 0.3303]], "relaxed_in": "r²SCAN", "starting_structure": "a calculated one, made by putting other elements into a structure from the Materials Project or the Crystallography Open Database and relaxing it with the learned potential PET-OMat", "slab": {"atoms": 84, "thickness_A": 19.9, "surface_cell": {"a": 7.23, "b": 10.63, "gamma": 73.5}}}, "values": {"mean_surface_energy_J_per_m2": null, "ionisation_energy_eV": null, "electron_affinity_eV": null}, "ground_state": {"method": "r²SCAN", "program": "dft", "energy_above_hull_meV_per_atom": 14, "magnetic_order": "none"}, "notes_on_the_results": {"notes": ["As cut, the slab has an electric field inside, from a polar cut or from charge that passes between its sides, and it wasn't relaxed. Another termination of this face needn't have one. Such a field tilts a slab's levels, and makes its energy depend on its thickness. So its figures are unreliable, and none is given as a value."], "on_the_method": {"known_error": "None applies, since it gives no value."}}, "run_times": {"this_property": ["The learned potential PET-OMat, first guess at the structure, which DFT may not use (14 atoms): 12 s on 4 vCPUs (AMD EPYC).", "The learned potential PET-OMat, screening and relaxations of candidate slabs, 4 runs (at most 128 atoms): from 2.2 min (1 face) to 6.2 min (12 faces) on 16 vCPUs, summing to 14 min.", "r²SCAN single point, 12 runs: from 14 s (28 atoms, 12 k-points, cell with vacuum) to 4.8 min (84 atoms, 48 k-points, cell with vacuum) on 16 vCPUs (AMD EPYC), summing to 13 min.", "r²SCAN single point, 9 runs: from 12 s (14 atoms, 48 k-points) to 58 s (42 atoms, 12 k-points, cell with vacuum) on 4 vCPUs, summing to 4.3 min.", "r²SCAN relaxation in a fixed cell (42 atoms, 6 k-points, cell with vacuum, 5 steps): 5 s on one H100 GPU.", "r²SCAN relaxation in a fixed cell, 5 runs (cell with vacuum): from 25 s (42 atoms, 6 k-points, 6 steps) to 50 s (70 atoms, 6 k-points, 8 steps) on 16 vCPUs (AMD EPYC), summing to 3.1 min.", "r²SCAN single point with band energies, 3 runs (12 k-points, cell with vacuum): from 53 s (42 atoms, bands at 29 k-points) to 1.8 min (70 atoms, bands at 22 k-points) on 16 vCPUs, summing to 4.2 min.", "r²SCAN single point with band energies, 2 runs (14 atoms, bands at 1 k-point): 10 s (32 k-points) and 12 s (45 k-points) on 4 vCPUs (AMD EPYC).", "HSE06 single point with band energies (14 atoms, 32 k-points, bands at 2 k-points): 18 s on 16 vCPUs (AMD EPYC).", "HSE06 single point, 3 runs (6 k-points, cell with vacuum): from 55 s (28 atoms) to 84 s (42 atoms) on 16 vCPUs (AMD EPYC), summing to 3.6 min.", "Together these used 10 vCPU-hours and 5 s of an H100.", "These runs were for 5 cuts of its faces together."]}}